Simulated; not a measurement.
{"formula": "Ag2Au5Ga", "space_group": "Pbam", "property": "Mössbauer parameters", "of": {"nucleus": "197Au"}, "method": {"name": "r²SCAN", "program": "dft", "known_error": "Those of linear gold(I) were 11 to 38% too small, and those of square-planar gold(III) up to 1.9 mm/s off, most of all where the measured one is near zero."}, "notes": ["Spin–orbit coupling is left out, which can move the gradients at and beside Au. In our tests it moved some heavy elements' by next to nothing, and Bi's in Bi₂Se₃ by over half."], "caution": "Some of these results are doubtful; see the notes after them.", "values": {"sites": {"Au1": {"isomer_shift_mm_per_s": null, "quadrupole_splitting_mm_per_s": 1.04, "Vzz_1e21_V_per_m2": 9.43, "asymmetry": 0.48, "Vzz_axis": "towards a neighbouring Ga"}, "Au2": {"isomer_shift_mm_per_s": null, "quadrupole_splitting_mm_per_s": -0.55, "Vzz_1e21_V_per_m2": -5.19, "asymmetry": 0.09, "Vzz_axis": "at 90° to its shortest bond (to Ga)"}, "Au3": {"isomer_shift_mm_per_s": null, "quadrupole_splitting_mm_per_s": 0.68, "Vzz_1e21_V_per_m2": 5.97, "asymmetry": 0.65, "Vzz_axis": "along its bonds to Au and Ga"}}}, "structure": {"cell": {"a": 5.662, "b": 11.225, "c": 4.353}, "sites": [["Ag", "4g", 0.1832, 0.1432, 0], ["Au", "2b", 0, 0, 0.5], ["Au", "4g", 0.1911, 0.3983, 0], ["Au", "4h", 0.047, 0.7378, 0.5], ["Ga", "2d", 0, 0.5, 0.5]], "relaxed_in": "r²SCAN", "starting_structure": "a calculated one from the Alexandria database"}, "ground_state": {"method": "r²SCAN", "program": "dft", "energy_above_hull_meV_per_atom": 28, "magnetic_order": "none"}, "notes_on_the_results": {"notes": ["The parameters are for atoms at rest. Velocities are for the γ ray of 77.3 keV. The splitting has the sign of eQVzz, for the ground level's tabulated quadrupole moment Q of +547 mb (Stone, IAEA, INDC(NDS)-0833, 2021). A site's number counts its element's sites in the structure's order.", "At Au1 the isomer shift comes out as +0.62 mm/s.", "At Au1, a coarser mesh of k-points changes the quadrupole splitting by 0.10 mm/s.", "At Au2 the isomer shift comes out as +0.66 mm/s.", "At Au2, a coarser mesh of k-points changes the quadrupole splitting by 0.04 mm/s.", "At Au3 the isomer shift comes out as +0.48 mm/s.", "At Au3, a coarser mesh of k-points changes the quadrupole splitting by 0.07 mm/s.", "By Löwdin's projections in the DFT code, Au1's d orbitals hold 9.75 electrons, and dxy + dx²−y² − (dxz + dyz)/2 − dz² is +0.05, with z along the axis of Vzz; Au2's d orbitals hold 9.73 electrons, and dxy + dx²−y² − (dxz + dyz)/2 − dz² is −0.04, with z along the axis of Vzz; Au3's d orbitals hold 9.75 electrons, and dxy + dx²−y² − (dxz + dyz)/2 − dz² is +0.04, with z along the axis of Vzz. These counts move charge from anions to cations, so they compare only between sites with like neighbours, and to about 0.03 electron. A positive imbalance makes Vzz more positive, but uneven p orbitals, which aren't counted, often outweigh it.", "The isomer shift is against a source in Pt, from the density at the nucleus by a straight line that is fitted to the measured shifts of 12 sites. It misses those by nearly a fifth of their range, so the shift isn't given as a value."]}, "run_times": {"this_property": ["r²SCAN single point with electric field gradients (16 atoms, 640 k-points): 2.1 min on 4 vCPUs (Intel Xeon).", "r²SCAN single point with electric field gradients on a coarser k-mesh as a check (16 atoms, 336 k-points): 46 s on 4 vCPUs (Intel Xeon).", "r²SCAN single point (16 atoms, 336 k-points): 40 s on 16 vCPUs (Intel Xeon).", "Together these used 22 vCPU-minutes."]}}